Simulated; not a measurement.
{"formula": "PrNiO3", "space_group": "R-3c", "property": "electric field gradients and quadrupole couplings", "method": {"name": "r²SCAN+U (U = 2.4 eV on Ni)", "program": "our DFT code", "known_error": "In our tests on 74 crystals, none a known magnet or with a U, 83 quadrupole couplings lay typically 10% from the measured ones, but small ones can be far off, and in four salts with nearly degenerate d orbitals Fe's Mössbauer splittings were mostly 1.6 to 3 times too large."}, "notes": ["The gradients are for atoms at rest. Vzz is the tensor's principal value of largest size. A coupling is the size of eQVzz/h, for the isotope's tabulated quadrupole moment Q (Stone, IAEA, INDC(NDS)-0833, 2021).", "The gradient at Ni is less sure than the known error says. In our repeats of gradients over 0.3 × 10²¹ V/m² that passed our other checks, our DFT code's and VASP's sizes differed by over a quarter at 17 of 48 sites of Ni and 12 of 44 of Ir, against 4% of all others.", "The gradients are those of the magnetic state, whose order, uneven filling of the orbitals or slight distortion can give a site a gradient or an asymmetry that the structure's symmetry forbids. Where it makes a site's atoms differ, the largest is given. An NQR line leaves out the hyperfine field of that order, which would split it.", "In our tests on five metals of lanthanides with 4f in the core, each relaxed in both codes, our DFT code's and VASP's gradients at atoms other than the lanthanide and Pt differed by up to a quarter, and small ones and their asymmetries by more.", "Any hyperfine field from the 4f moments of Pr is left out.", "The remaining notes are on the crystal's structure and ground state.", "Pr is calculated as trivalent, with its 4f electrons held in the core, so their moment and levels are left out. Its PAW file is pslibrary's, regenerated with an added f projector that was set by agreement with VASP.", "r²SCAN+U can choose the wrong magnetic order, or give one to a crystal that really has none."], "caution": "Some of these results are doubtful; see the notes after them.", "structure": {"cell": {"a": 5.477, "c": 12.936}, "sites": [["Pr", "6a", 0, 0, 0.25], ["Ni", "6b", 0, 0, 0], ["O", "18e", 0.4394, 0, 0.25]], "relaxed_in": "r²SCAN+U (U = 2.4 eV on Ni)", "starting_structure": "a calculated one from the Materials Project"}, "values": {"sites": {"Pr": {"Vzz_1e21_V_per_m2": null}, "Ni": {"Vzz_1e21_V_per_m2": -0.43, "asymmetry": 0.0, "isotope": "61Ni", "quadrupole_coupling_size_MHz": 1.69, "highest_NQR_line_MHz": 0.843}, "O": {"Vzz_1e21_V_per_m2": 11.3, "asymmetry": 0.04, "Vzz_axis": "towards a neighbouring Ni", "isotope": "17O", "quadrupole_coupling_size_MHz": 7.02, "highest_NQR_line_MHz": 2.11}}}, "ground_state": {"method": "r²SCAN+U", "program": "our DFT code", "energy_above_hull_meV_per_atom": 0, "magnetic_order_without_4f_moments": "ferromagnetic"}, "notes_on_the_results": {"notes": ["In 10²¹ V/m², Vzz comes out as +7.08 (asymmetry 0.00) at Pr. That isn't given as a value, since the 4f electrons are frozen as a round shell, which leaves out their own gradient.", "Among the atoms of O, Vzz lies along 3 different directions.", "By Löwdin's projections, O's p orbital along the axis of Vzz holds 1.52 electrons, and the two across it 1.75 each on average. These counts move charge from anions to cations, so they compare only between sites with like neighbours, and to about 0.03 electron. In our tests such counts followed large changes of a gradient, but not always those of about 10%.", "At Ni, a coarser mesh of k-points may change the gradient by up to a quarter, or by 0.04 × 10²¹ V/m² where it is small.", "The remaining notes are on the crystal's structure and ground state.", "The Ni ions lie on a symmetry axis and, by a rough count from the net moment, may have their d level partly filled, and no run started from a Jahn–Teller distortion that alternates from ion to ion. So r²SCAN+U could have missed a gap that needs such a distortion, or an order of the orbitals or charges.", "The electrons with a U may settle in several states, and this is the lowest that a search found in this cell.", "The crystal comes out as a metal with its U, which suits insulators: a U favours moments, and an order of charges or orbitals that would open a gap can be missed."]}, "run_times": {"this_property": ["Our DFT code, r²SCAN+U single point with electric field gradients, 2 runs (10 atoms, spin-polarised): 35 s (12×12×12 k-mesh) and 58 s (15×15×15 k-mesh) on 16 vCPUs (AMD EPYC).", "Our DFT code, r²SCAN+U single point (10 atoms, 9×9×9 k-mesh, spin-polarised): 28 s on 16 vCPUs (AMD EPYC).", "Together these used 32 vCPU-minutes."]}}